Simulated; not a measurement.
{"title": "A matched pair for the selective deposition of Mo: MoF₆, with no inhibitor, on oxidised Co and on Si₃N₄", "precursor": "MoF₆ [molybdenum hexafluoride]", "co-reactant": "H₂ [hydrogen]", "series": ["Selective deposition: MoF₆ [molybdenum hexafluoride], with no inhibitor, on two surfaces. The first is each member in turn, and the second is amorphous Si₃N₄ with 4.3 NH₂ and 4.3 NH per nm²"], "method": "Plane-wave PAW DFT, on periodic slabs. Learned potentials quenched any glass and proposed the poses and paths, and r²SCAN+rVV10 refined the lowest, so it gives the structures, bond lengths and charges. The other functionals' energies are single points on those structures, with hybrids only where the slab has a gap. A lower pose or path may exist, and only a few sorts of first reaction were searched.", "known_errors": "Such calculations failed our test of whether they predict a measured selectivity. A kinetic rule, which we fixed beforehand, turned their energies into a call of growth on one surface, on the other, or with no selectivity. It was right for 22 of 50 published cases (44%), where always saying “no selectivity” is right for 25. Of the 25 selective cases it got 6 and had 3 backwards, and it called 9 of the other 25 selective. Where all the functionals agreed it was right for 19 of 38. On 24 further cases it got 11, as does that same guess. This tests the slabs, the energies and that rule together, and says nothing of any one energy's accuracy. The simpler comparisons of rates that are given here weren't tested themselves, and neither they nor the methods' agreement should be read as a forecast of whether or where a film grows. Each surface is one small, ideal patch, which is taken to stay as it is. A rate is that of the most reactive site that was found, however scarce, so a face with few such sites can seem as reactive as one with many. Steps, grain boundaries, dirt, later reactions, the precursor's decomposition in the gas and the growth of nuclei are left out, so a ratio of first steps' rates isn't a film's selectivity. This method's transition states missed our check against measurements: r²SCAN+rVV10 put 18 of 19, mostly of small molecules on silicon and metals, lower against the gas than experiments do, and was off by 0.38 eV on average (76% of their mean size, or 3.7 decades in a rate at 250 °C), and rev-vdW-DF2 by 0.30 eV (59%). A second check judged r²SCAN+rVV10's mean errors by pass marks that we fixed beforehand. Its measurements are mostly of small molecules, and its desorptions mostly of weakly bound ones, near 200 K. The 55 free-energy barriers to desorption from metals were 22% off, mostly too high, which passes, but is no better than guessing one value for all (rev-vdW-DF2 was 30% off, mostly too low, and misses). Without Au and Ag r²SCAN+rVV10's error is 32%, which would miss. The 31 on bare oxides and graphite were 18% off, which passes (rev-vdW-DF2 was 29% off, and misses). The 20 prefactors of desorption were 1.5 decades off, mostly too high, which only just passes, but is no better than guessing one value for all. The 16 free-energy barriers to a first reaction on metals were 26% off, mostly too low, which misses (rev-vdW-DF2 was 26% off, mostly too low, and misses). The 14 free-energy barriers to a layer's decomposition on metals were 51% off, mostly too high, which misses, and is no better than guessing one value for all (rev-vdW-DF2 was 50% off, and misses). The worst was four times too high, in a perfect layer that left its fragments no free site, and 3 more layers gave no value. The 10 chances that a precursor reacts at a collision were 4.2 decades off, too high in 8, which misses, and is no better than guessing one value for all (rev-vdW-DF2 was 4.0 decades off, too high in 8, and misses). About half of those references are our estimates from the dose that saturates a face, whereas the calculation is for its best site. The 12 chances that H₂ or CH₄ reacts at a collision with a metal were 1.6 decades off, too high in 12, which passes (rev-vdW-DF2 was 1.0 decades off, too high in 10, and passes). The 43 full layers' densities were 27% off, which misses. On metals the outcome was right for 42 of 43 molecules that react on heating, and 18 of 27 that leave whole, which misses. Another 5 of its slowest cases hadn't ended. No rate was checked for a precursor of Mo, Ru or Hf, on a native oxide, or for any precursor on a layer. On the cobalt oxide, rev-vdW-DF2 and optB88-vdW nearly close the slab's gap (to 0.1 and 0.2 eV, against 0.9 in r²SCAN+rVV10 and 2.6 in HSE06-D3(BJ)), so their values there deserve less trust. For two layers' loss by heat they put the products 0.4 to 1.1 eV (18 to 36%) below r²SCAN+rVV10's, where HSE06-D3(BJ) put them 0.3 eV above. The Si₃N₄ slab isn't in its lowest form. The values here count from the slab as it was prepared, unless they say otherwise.", "definitions": "Energies are electronic ones, in eV, with no zero-point term. A binding energy, a top and a reaction energy count from the surface and the molecule apart, and are negative where they lie lower. A reaction's top is its highest saddle, or what stands in for one, and its products may lie higher still. Its barrier is that top above the whole molecule's bound state, as it's given. No barrier was searched between that state and the gas or a path's start, so the desorption barrier is taken as the binding's size. A reaction's values are those of the site where its path was followed, and its product may lie lower at another. A table of the fastest reaction's rates takes each method's own fastest at each temperature. A star marks what is bound to the surface, and ·H a molecule or ligand that has taken up a hydrogen.", "rates": {"about": "Rates are by transition-state theory, from each named method's energies on r²SCAN+rVV10's structures, with a value for each temperature. The spread is the range of the methods' logarithms. rev-vdW-DF2 and optB88-vdW are close kin, so their agreement shows little. Gases are ideal, with their translation, rigid rotation, symmetry number and spin. Calculated vibrations are r²SCAN+rVV10's harmonic ones, of the whole molecule and of the surface's light atoms that it engages. A small imaginary one counts as real, and any under 50 cm⁻¹ is raised to that. Estimated vibrations come from a rule of ours, which turns a gas's rigid motions into soft vibrations and is fitted to calculated ones, so their prefactors are only typical ones. On 919 calculated states, most of them outside that fit, it misses the free energy's thermal part by 12% on average (about 13-fold in a rate at 280 °C), and by far more with bulky ligands, so it's shifted to match a like calculated state where there is one. Where H₂ meets a precursor's fragment, the estimate for a top or an added product is instead the median of the like calculated ones, which misses those by 7% on average. Every site is taken to cover 0.2 nm², to match the calculated one, to ignore its neighbours and to trap each molecule that strikes it while it's empty. Desorption follows from that by detailed balance. “At once” marks a constant over kT/h, about 10¹³ s⁻¹, where this theory fails and no spread is given. A reaction's rate is how fast an unreacted site is converted for good, if that were its only reaction. A product can fall back until its by-product leaves, or until a further step uses it up, which is assumed to take a second. Only the time that a site spends unreacted is counted, so a rate can exceed that step's. The rate includes the wait for a molecule, so it can't exceed the collisions, and methods that all reach that limit may still differ on the barrier. Tunnelling, other conformers and a weakly bound molecule's free gliding are left out, so the spread isn't the whole error. These are single steps on an ideal face, and not rates of growth.", "celsius": [250, 400, 550], "pressures_Pa": {"precursor": 10, "co-reactant": 100}}, "surfaces": {"oxidised Co": {"is": "wurtzite CoO(0001) with 5.7 bridging OH per nm² (a model of cobalt's native oxide)", "note": "A real native oxide is disordered, has the metal beneath it, and is closer to Co(OH)₂ and rock-salt CoO, whose Co has six bonds. Wurtzite stands in for those because a rock-salt slab had several orbital states within about 0.1 eV, between which repeated runs differed. No Hubbard U is applied to Co.", "slab's_band_edges_from_the_vacuum_eV": {"r²SCAN+rVV10": {"highest_filled": -4.19, "lowest_empty": -3.25}, "HSE06-D3(BJ)": {"highest_filled": -5.26, "lowest_empty": -2.65}}}, "Si₃N₄": {"is": "amorphous Si₃N₄ with 4.3 NH₂ and 4.3 NH per nm²", "note": "This is one patch of 1.2 nm² of one glass, whose sites differ from each other and from other patches'. Its top has tetrahedra that share an edge, which may be unusually reactive.", "slab's_band_edges_from_the_vacuum_eV": {"r²SCAN+rVV10": {"highest_filled": -4.53, "lowest_empty": -0.76}, "HSE06-D3(BJ)": {"highest_filled": -5.15, "lowest_empty": -0.75}}}}, "precursor_on_the_clean_surfaces": {"oxidised Co": {"cell": "1.40 nm², 120 atoms before the gas, 1×1 k-points and 570 eV", "doubts": ["Some of these results are doubtful; see the notes after them."], "whole_molecule": {"held_by": "1 bond between its Mo and the face's O, 2 bonds between its F and the face's Co and 2 hydrogen bonds between its F and the face's H", "shortest_distances_Å": {"its Mo to the face's O": 1.75, "its F to the face's Co": 1.94, "its F to the face's H": 1.62}, "its_most_stretched_bond": "Mo–F, by 16%", "bader_charge_of_the_bound_molecule_e": -0.84, "binding_energy_eV": {"r²SCAN+rVV10": -3.13, "rev-vdW-DF2": -2.64, "optB88-vdW": -2.87, "HSE06-D3(BJ)": -3.11, "spread": "0.49 eV (16%)"}, "vibrations": "calculated", "desorption": {"log10_prefactor_per_second_at_400_C": 17.0, "log10_rate_constant_per_second": {"r²SCAN+rVV10": [-11.9, -5.4, -1.4], "rev-vdW-DF2": [-7.2, -1.8, 1.6], "optB88-vdW": [-9.4, -3.5, 0.2], "HSE06-D3(BJ)": [-11.7, -5.3, -1.2], "spread": [4.7, 3.6, 3.0]}}}, "fastest_reaction_by_r²SCAN+rVV10_at_400_C": {"equation": "MoF₆ → MoF₅* + F*", "doubts": ["Some of these results are doubtful; see the notes after them."], "sort": "scission of its Mo–F bond", "lengths_at_its_top_Å": {"Mo–F, parting": 3.28, "Mo–O, forming": 1.75, "F–Co, forming": 1.87}, "bader_charge_of_the_gas's_atoms_at_its_end_e": -1.54, "barrier_eV": {"r²SCAN+rVV10": 0.46, "rev-vdW-DF2": 0.26, "optB88-vdW": 0.31, "HSE06-D3(BJ)": 0.39, "spread": "0.20 eV (43%)"}, "vibrations": "calculated", "log10_prefactor_per_second_at_400_C": 13.1, "notes_on_the_results": {"doubts": ["Another proposed path, which might be lower, came to nothing in DFT.", "Its saddle is very loose, or another motion's.", "Its reaction energy is that of a lower form of the product, to which no way was calculated."]}}, "notes_on_the_results": {"doubts": ["The face has rearranged under the bound molecule, in that 2 of its Co–O and 1 of its O–H bonds parted. The binding includes that, and no barrier to it was searched for.", "D3's coefficients for Mo switch near these structures, by a step of about 0.09 eV for each such atom, so HSE06-D3(BJ)'s values are less sure."]}}, "Si₃N₄": {"cell": "1.16 nm², 105 atoms before the gas, 1×1 k-points and 570 eV", "whole_molecule": {"held_by": "1 bond between its Mo and the face's N and 4 hydrogen bonds between its F and the face's H", "shortest_distances_Å": {"its Mo to the face's N": 2.32, "its F to the face's H": 2.12}, "bader_charge_of_the_bound_molecule_e": -0.38, "binding_energy_eV": {"r²SCAN+rVV10": -1.23, "rev-vdW-DF2": -0.95, "optB88-vdW": -1.14, "HSE06-D3(BJ)": -1.15, "spread": "0.28 eV (23%)"}, "vibrations": "calculated", "desorption": {"log10_prefactor_per_second_at_400_C": 17.3, "log10_rate_constant_per_second": {"r²SCAN+rVV10": [7.0, 9.3, 10.8], "rev-vdW-DF2": [9.7, 11.4, 12.5], "optB88-vdW": [7.9, 10.0, 11.3], "HSE06-D3(BJ)": [7.8, 9.9, 11.3], "spread": [2.1, 1.7]}}}, "fastest_reaction_by_r²SCAN+rVV10_at_400_C": {"equation": "N–H* + MoF₆ → N–MoF₅* + HF", "doubts": ["Some of these results are doubtful; see the notes after them."], "sort": "exchange of its F with the face's N–H", "lengths_at_its_top_Å": {"N–H, parting": 1.43, "Mo–F, parting": 1.9, "Mo–N, forming": 2.2}, "barrier_eV": {"r²SCAN+rVV10": 0.59, "rev-vdW-DF2": 0.58, "optB88-vdW": 0.62, "HSE06-D3(BJ)": 0.6, "spread": "0.04 eV (7%)"}, "reaction_energy_with_the_by_product_in_the_gas_eV": {"r²SCAN+rVV10": -0.37, "rev-vdW-DF2": -0.33, "optB88-vdW": -0.47, "HSE06-D3(BJ)": -0.64, "spread": "0.31 eV (84%)"}, "desorption_barrier_of_the_by_product_eV": {"r²SCAN+rVV10": 0.44, "rev-vdW-DF2": 0.39, "optB88-vdW": 0.44, "HSE06-D3(BJ)": 0.35, "spread": "0.09 eV (20%)"}, "vibrations": "calculated", "log10_prefactor_per_second_at_400_C": 12.1, "notes_on_the_results": {"doubts": ["Another proposed path, which might be lower, came to nothing in DFT."]}}, "other_reactions": [{"equation": "MoF₆ → MoF₅* + F*, opening one of the face's Si–N bonds", "notes_on_the_results": {"doubts": ["At 400 °C its product mostly falls back."]}}]}}, "co_reactant_on_the_clean_surface": {"oxidised Co": {"cell": "1.40 nm², 120 atoms before the gas, 1×1 k-points and 540 eV", "whole_molecule": {"held_by": "no bond or hydrogen bond, going by distances", "shortest_distances_Å": {"its H to the face's Co": 2.86}, "bader_charge_of_the_bound_molecule_e": -0.01, "binding_energy_eV": {"r²SCAN+rVV10": -0.11, "rev-vdW-DF2": -0.05, "optB88-vdW": -0.08, "HSE06-D3(BJ)": -0.12, "spread": "0.07 eV (64%)"}, "vibrations": "calculated", "desorption": {"log10_rate_constant_per_second": {"r²SCAN+rVV10": [12.9, 12.9, 12.9], "rev-vdW-DF2": ["at once", "at once", 13.2], "optB88-vdW": ["at once", 13.1, 13.0], "HSE06-D3(BJ)": [12.8, 12.8, 12.8], "spread": [null, null, 0.4]}}}, "fastest_reaction_by_r²SCAN+rVV10_at_400_C": {"equation": "OH* + H₂ → H* + H₂O (one of its paths)", "doubts": ["Some of these results are doubtful; see the notes after them."], "sort": "condensation of its H–H with the face's O–H group", "lengths_at_its_top_Å": {"H–H, parting": 0.81, "H–O, forming": 1.74, "Co–H, forming": 1.81}, "barrier_eV": {"r²SCAN+rVV10": 0.41, "rev-vdW-DF2": 0.33, "optB88-vdW": 0.36, "HSE06-D3(BJ)": 0.44, "spread": "0.11 eV (27%)"}, "top_eV": {"r²SCAN+rVV10": 0.3, "rev-vdW-DF2": 0.28, "optB88-vdW": 0.28, "HSE06-D3(BJ)": 0.32, "spread": "0.04 eV (13%)"}, "reaction_energy_with_the_by_product_in_the_gas_eV": {"r²SCAN+rVV10": 0.99, "rev-vdW-DF2": 0.51, "optB88-vdW": 0.64, "HSE06-D3(BJ)": 0.97, "spread": "0.48 eV (48%)"}, "desorption_barrier_of_the_by_product_eV": {"r²SCAN+rVV10": 1.15, "rev-vdW-DF2": 0.73, "optB88-vdW": 0.81, "HSE06-D3(BJ)": 1.19, "spread": "0.46 eV (40%)"}, "vibrations": "calculated and estimated", "notes_on_the_results": {"doubts": ["Its top has no imaginary vibration among the atoms that were moved, so it's very flat, or needs more of the face to move."]}}, "log10_rate_of_the_fastest_reaction_per_site_per_second": {"r²SCAN+rVV10": [-0.5, 0.8], "rev-vdW-DF2": [0.9, 1.8, 2.4], "optB88-vdW": [0.5, 1.6, 2.3], "HSE06-D3(BJ)": [-2.5, -0.4, 0.9]}, "other_reactions": [{"equation": "H₂ → H* + H*", "r²SCAN+rVV10": {"top_eV": 0.29, "reaction_energy_eV": -0.16}, "notes_on_the_results": {"doubts": ["At 400 °C its product mostly falls back."]}}, {"equation": "OH* + H₂ → H* + H₂O (one of its paths)", "doubts": ["Some of these results are doubtful; see the notes after them."], "r²SCAN+rVV10": {"top_eV": 0.2, "reaction_energy_with_the_by_product_in_the_gas_eV": 1.33, "the_same_with_the_product_settled_to_a_lower_form_which_the_rates_do_not_use_eV": 0.99}, "notes_on_the_results": {"doubts": ["Its rate has the by-product leave before the product takes its settled form. If the two go together, the reaction may last more readily than its rate says, by up to 3.2 decades in r²SCAN+rVV10 at 250 °C."]}}]}}, "co_reactant_on_what_the_precursor_leaves_at_250_C": {"oxidised Co": {"cell": "1.40 nm², 127 atoms before the gas, 1×1 k-points and 570 eV", "doubts": ["Some of these results are doubtful; see the notes after them."], "whole_molecule": {"held_by": "no bond or hydrogen bond, going by distances", "shortest_distances_Å": {"its H to the face's F": 2.59}, "bader_charge_of_the_bound_molecule_e": 0.0, "binding_energy_eV": {"r²SCAN+rVV10": -0.14, "rev-vdW-DF2": -0.29, "optB88-vdW": -0.29, "HSE06-D3(BJ)": -0.65, "spread": "0.51 eV (364%)"}, "vibrations": "calculated", "desorption": {"log10_prefactor_per_second_at_400_C": 12.8, "log10_rate_constant_per_second": {"r²SCAN+rVV10": [12.5, 12.6, 12.6], "rev-vdW-DF2": [11.1, 11.5, 11.7], "optB88-vdW": [11.1, 11.5, 11.7], "HSE06-D3(BJ)": [7.6, 8.8, 9.5], "spread": [4.9, 3.8, 3.1]}}}, "fastest_reaction_by_r²SCAN+rVV10_at_400_C": {"equation": "MoF₅* + H₂ → MoHF₄* + HF (one of its paths)", "doubts": ["Some of these results are doubtful; see the notes after them."], "sort": "transfer of its hydrogen to the fragment's F", "lengths_at_its_top_Å": {"H–H, parting": 0.93, "H–F, forming": 1.27, "Mo–H, forming": 1.9}, "reaction_energy_with_the_by_product_in_the_gas_eV": {"r²SCAN+rVV10": 1.27, "rev-vdW-DF2": 1.0, "optB88-vdW": 1.1, "HSE06-D3(BJ)": 0.69, "spread": "0.58 eV (46%)"}, "desorption_barrier_of_the_by_product_eV": {"r²SCAN+rVV10": 0.67, "rev-vdW-DF2": 0.52, "optB88-vdW": 0.56, "HSE06-D3(BJ)": 0.48, "spread": "0.19 eV (28%)"}, "vibrations": "calculated", "log10_prefactor_per_second_at_400_C": 10.5, "notes_on_the_results": {"doubts": ["The total spin changes on its way, and that crossing wasn't calculated."]}}, "other_reactions": [{"equation": "MoF₅* + H₂ → MoHF₄* + HF (one of its paths)", "no_result": "DFT followed it, but its top, its product or its rate was unsound, so its values are left out. As calculated it wasn't clearly faster than those that are given, though it might be."}], "notes_on_the_results": {"doubts": ["The face has rearranged under the bound molecule, in that 2 of its Co–O bonds parted. The binding includes that, and no barrier to it was searched for.", "D3's coefficients for Mo switch near these structures, by a step of about 0.09 eV for each such atom, so HSE06-D3(BJ)'s values are less sure.", "The program warned of the electronic state or energy of the bound molecule (changed order)."]}}, "Si₃N₄": {"cell": "1.16 nm², 110 atoms before the gas, 1×1 k-points and 570 eV", "whole_molecule": {"held_by": "no bond or hydrogen bond, going by distances", "shortest_distances_Å": {"its H to the face's Si": 3.14}, "bader_charge_of_the_bound_molecule_e": 0.0, "binding_energy_eV": {"r²SCAN+rVV10": -0.08, "rev-vdW-DF2": -0.09, "optB88-vdW": -0.11, "HSE06-D3(BJ)": -0.1, "spread": "0.03 eV"}, "vibrations": "calculated", "desorption": {"log10_prefactor_per_second_at_400_C": 12.4, "log10_rate_constant_per_second": {"r²SCAN+rVV10": [12.7, 12.6, 12.6], "rev-vdW-DF2": [12.6, 12.6, 12.5], "optB88-vdW": [12.4, 12.4, 12.4], "HSE06-D3(BJ)": [12.5, 12.5, 12.4], "spread": [0.3, 0.2, 0.2]}}}, "fastest_reaction_by_r²SCAN+rVV10_at_400_C": {"equation": "MoF₅* + H₂ → MoHF₄* + HF", "doubts": ["Some of these results are doubtful; see the notes after them."], "sort": "transfer of its hydrogen to the fragment's F", "lengths_at_its_top_Å": {"H–H, parting": 2.05, "Mo–F, parting": 3.18, "Mo–H, forming": 1.65}, "reaction_energy_with_the_by_product_in_the_gas_eV": {"r²SCAN+rVV10": 1.25, "rev-vdW-DF2": 1.23, "optB88-vdW": 1.31, "HSE06-D3(BJ)": 0.86, "spread": "0.45 eV (36%)"}, "the_same_with_the_product_settled_to_a_lower_form_which_the_rates_do_not_use_eV": {"r²SCAN+rVV10": 1.02, "rev-vdW-DF2": 0.99, "optB88-vdW": 1.09, "HSE06-D3(BJ)": 0.54, "spread": "0.55 eV (54%)"}, "desorption_barrier_of_the_by_product_eV": {"r²SCAN+rVV10": 0.64, "rev-vdW-DF2": 0.59, "optB88-vdW": 0.63, "HSE06-D3(BJ)": 0.6, "spread": "0.05 eV (8%)"}, "vibrations": "calculated", "log10_prefactor_per_second_at_400_C": 9.0, "notes_on_the_results": {"doubts": ["Its saddle is very loose, or another motion's."]}}}}, "comparison": {"about": "These are calculated steps on ideal slabs, and no forecast of whether or where a film grows, even where the methods agree. A rule that we built on such steps called 22 of 50 published cases of selective deposition rightly (44%), where always saying “no selectivity” gets 25. What follows comes from the same states as the rates above. The precursor's uptake is how often an empty site gains it for at least a second. Where the bound molecule stays that long, every collision is assumed to count, less any that a calculated saddle before that state turns back. Otherwise it's the collisions times the chance of its likeliest reaction that leaves its central atom there. It has a range where a product can fall back or carry that atom off, or where the whole molecule, if it ignored its neighbours, would fill most sites but leaves within a second, as the further step that uses that state up takes a second or no time. Where r²SCAN+rVV10 has a by-product leave within that second, its calculated exit is the further step, and gives no range.", "log10_of_the_precursor's_uptake_on_oxidised Co_over_that_on_Si₃N₄": {"r²SCAN+rVV10": [0.2, 1.0, 1.7], "rev-vdW-DF2": [2.2, 2.9, 2.8], "optB88-vdW": [0.5, 1.8, "1.4 to 2.4"], "HSE06-D3(BJ)": [0.7, 1.6, 2.3], "spread": [2.0, 1.9, 1.4]}, "at_400_C": "By r²SCAN+rVV10, on oxidised Co the precursor binds by 3.1 eV and stays, and is assumed to be taken up at every collision, which is an upper limit, as any barrier on its way in is left out. On oxidised Co the face has to rearrange to reach its bound state. On Si₃N₄ the precursor is taken up by reacting (N–H* + MoF₆ → N–MoF₅* + HF), at about 10^3 s⁻¹. Its calculated uptake is at least tenfold faster on oxidised Co by all 4 methods. It's over 1 s⁻¹ on both by all 4 methods."}, "run_times": {"about": "Measured hours of all the calculations that this pair draws on, most of which other records share. A card is a GPU.", "programs": ["dft", "dft", "PET-MAD-S 1.6.0", "PET-OMat-S 1.0.0", "simple-dftd3 1.7"], "r²SCAN+rVV10": {"core_hours": 2041.72, "card_hours": 1.86}, "rev-vdW-DF2": {"core_hours": 51.71}, "optB88-vdW": {"core_hours": 77.5}, "HSE06-D3(BJ)": {"core_hours": 423.06, "card_hours": 0.25}, "searches, and other runs": {"core_hours": 249.16, "card_hours": 0.22}}}